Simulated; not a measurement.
{"formula": "Mo2Ni5Pt5", "space_group": "C2/m", "property": "magnetic ground state among collinear orders", "method": {"name": "r²SCAN", "program": "dft", "known_error": "On metals of V to Ni other than oxides and halides in our tests, it told rightly whether a magnet has a net moment or is an antiferromagnet in 82 of 96, made strong magnets' net moments 14% too large on average, and gave moments to 13 of 22 that have no magnetic order. Its competing phases and elements may have used any of our builds. Put on one zero, their energies agreed within 0.13 meV per atom in nine of ten, but about one magnetic run in fifty ended in another state."}, "notes": ["The moments are spins alone, and a site's is that within a sphere whose radius is about 0.4 of its atom's shortest bond.", "A label such as Ni1 counts that element's sites, in the structure's order.", "The values with spin–orbit coupling rest on a further run, with no atom moved and the spins started along c. All the others leave it out.", "Plain r²SCAN's moments in the antiferromagnetic metals that we tested were about right where the measured ones are large, but 1 to 2 μB too high where those are about 2 μB or less. Plain r²SCAN also gives moments, small or large, to many metals that have no magnetic order."], "caution": "Some of these results are doubtful; see the notes after them.", "structure": {"cell": {"a": 11.204, "b": 3.729, "c": 8.505, "beta": 115.48}, "sites": [["Mo", "4i", 0.0867, 0, 0.7504], ["Ni", "2a", 0, 0, 0], ["Ni", "4i", 0.1664, 0, 0.5048], ["Ni", "4i", 0.2609, 0, 0.2616], ["Pt", "2d", 0, 0.5, 0.5], ["Pt", "4i", 0.3362, 0, 0.0014], ["Pt", "4i", 0.4106, 0, 0.7436]], "relaxed_in": "r²SCAN", "starting_structure": "a calculated one from the Alexandria database"}, "values": {"magnetic_order": "antiferromagnetic", "kind_of_order_is_decided_in_this_method": false, "net_moment_μB_per_formula_unit": 0.0, "site_moments_μB": {"Ni1": [0.32, -0.32], "Ni3": [0.05, -0.05], "Pt2": [0.04, -0.04]}, "with_spin_orbit": {"sizes_of_spin_moments_μB": {"Ni": {"from": 0.02, "to": 0.25}}}, "without_it_on_the_same_k_points": {"sizes_of_spin_moments_μB": {"Ni": {"from": 0.02, "to": 0.33}}}, "list_of_orders": [{"order": "the ground state's order (spins opposed in none of the Ni1–Ni1 pairs at 3.73 Å and all at 8.14 Å)", "energy_meV_per_magnetic_atom": -1.8}, {"order": "parallel spins", "energy_meV_per_magnetic_atom": 0}, {"order": "no moments", "energy_meV_per_magnetic_atom": 0.0}, {"order": "spins opposed in all of the Ni1–Ni1 pairs at 3.73 Å and half at 8.14 Å", "energy_meV_per_magnetic_atom": 1.9}]}, "ground_state": {"method": "r²SCAN", "program": "dft", "energy_above_hull_meV_per_atom": 75}, "notes_on_the_results": {"notes": ["By their coarse meshes of k-points, the list's energies can be several meV off.", "The magnetic order is undecided, since the lowest states are too close to rank with confidence. One of them has a net moment of 0.4 μB per formula unit, and the values are for another. Spins are parallel out to 7.92 Å, and opposed in all of the Ni1–Ni1 pairs at 8.14 Å and in all at 8.50 Å. The spins form alternating (001) layers, 7.7 Å apart. DFT often gives a metal weak moments that the real one lacks, so this one's may not be real.", "This is the lowest state found from seven collinear starts. The list's distances and energies, per magnetic atom, are from rougher runs with fewer k-points, on the structure relaxed from parallel spins. With the full k-points, and relaxed only where that promised a gain, this state lies 0.6 meV per magnetic atom below parallel spins. Relaxing this order promised next to no gain, so its structure is the one to which the parallel start relaxed. The atoms that count as magnetic here are 1/5 of the Ni."]}}